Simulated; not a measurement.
{"formula": "C13H24OS2", "space_group": "P2_1", "property": "relaxed structure and formation energy", "method": {"name": "r²SCAN+rVV10", "program": "dft", "known_error": "On molecular and organic crystals with hydrogen in our tests, none with a Hubbard U, it put 14 formation energies 0.1 eV per atom below their measured enthalpies, and made volumes 5% too small, on average. Its competing phases and elements may have used any of our builds. Put on one zero, their energies agreed within 0.13 meV per atom in nine of ten, but about one magnetic run in fifty ended in another state."}, "notes": ["The hull is built from a list of measured and predicted phases of these elements, in the same method. Most of those were relaxed by a learned potential and then loosely by DFT, which in a few left the potential's cell as it was.", "The formation energy leaves out zero-point energy, which matters with so much hydrogen.", "The cohesive energy is relative to free atoms, and not to free molecules.", "An organic compound can lie far above the hull and still keep, since its bonds change only over high barriers.", "The groups are judged by their atoms' distances, and leave out bonds to metals.", "A label such as C1 counts that element's sites, in the structure's order.", "The formation energy is relative to graphite, H₂ molecules, O₂ molecules and orthorhombic S₈.", "Our list of phases has no other structure of this formula, so none was compared.", "In a crystal of molecules, the gap in r²SCAN+rVV10 was typically 35 to 45% narrower than by G₀W₀ in our tests."], "structure": {"cell": {"a": 7.872, "b": 6.598, "c": 12.738, "beta": 97.78}, "sites": [["C", "2a", 0.0534, 0, 0.3018], ["C", "2a", 0.0745, 0.8481, 0.3933], ["C", "2a", 0.1163, 0.6124, 0.6977], ["C", "2a", 0.1914, 0.4876, 0.0288], ["C", "2a", 0.2148, 0.1357, 0.3086], ["C", "2a", 0.2181, 0.3007, 0.3934], ["C", "2a", 0.2216, 0.3214, 0.951], ["C", "2a", 0.2612, 0.2281, 0.2043], ["C", "2a", 0.3386, 0.1527, 0.9991], ["C", "2a", 0.3912, 0.4067, 0.4136], ["C", "2a", 0.3818, 0.095, 0.6701], ["C", "2a", 0.4362, 0.3308, 0.2274], ["C", "2a", 0.4421, 0.496, 0.312], ["H", "2a", 0.0312, 0.2394, 0.6158], ["H", "2a", 0.0454, 0.9124, 0.2282], ["H", "2a", 0.0732, 0.9249, 0.4693], ["H", "2a", 0.1192, 0.6903, 0.6222], ["H", "2a", 0.0983, 0.2583, 0.9162], ["H", "2a", 0.1412, 0.7238, 0.7612], ["H", "2a", 0.0996, 0.5978, 0.9903], ["H", "2a", 0.118, 0.4126, 0.3687], ["H", "2a", 0.1944, 0.7638, 0.3968], ["H", "2a", 0.1869, 0.2322, 0.4664], ["H", "2a", 0.2221, 0.5038, 0.7069], ["H", "2a", 0.2826, 0.3872, 0.8866], ["H", "2a", 0.3077, 0.571, 0.0587], ["H", "2a", 0.324, 0.0344, 0.3332], ["H", "2a", 0.2844, 0.9876, 0.635], ["H", "2a", 0.3475, 0.0326, 0.9409], ["H", "2a", 0.3487, 0.6124, 0.2818], ["H", "2a", 0.3449, 0.1507, 0.7446], ["H", "2a", 0.3887, 0.5252, 0.4737], ["H", "2a", 0.382, 0.2247, 0.6168], ["H", "2a", 0.4687, 0.2054, 0.026], ["H", "2a", 0.4745, 0.3973, 0.1559], ["H", "2a", 0.4901, 0.2978, 0.4462], ["H", "2a", 0.4699, 0.7121, 0.7465], ["O", "2a", 0.4194, 0.8835, 0.1495], ["S", "2a", 0.0925, 0.3946, 0.1401], ["S", "2a", 0.2684, 0.0144, 0.109]], "relaxed_in": "r²SCAN+rVV10", "before_relaxation": {"source": "a measured one from the Crystallography Open Database", "space_group": "P2_1", "cell": {"a": 8.157, "b": 6.686, "c": 12.79, "beta": 97.28}, "sites": [["C", "2a", 0.0545, 0, 0.2971], ["C", "2a", 0.0718, 0.8425, 0.3849], ["C", "2a", 0.1055, 0.6153, 0.698], ["C", "2a", 0.1942, 0.47, 0.0241], ["C", "2a", 0.2139, 0.1274, 0.3046], ["C", "2a", 0.22, 0.2899, 0.3898], ["C", "2a", 0.2215, 0.3036, 0.9477], ["C", "2a", 0.2628, 0.2177, 0.2006], ["C", "2a", 0.3355, 0.1396, 0.9957], ["C", "2a", 0.3885, 0.3904, 0.4095], ["C", "2a", 0.3903, 0.0763, 0.6738], ["C", "2a", 0.4324, 0.3178, 0.2235], ["C", "2a", 0.4388, 0.4801, 0.3084], ["H", "2a", 0.0256, 0.2553, 0.6233], ["H", "2a", 0.0437, 0.9274, 0.2283], ["H", "2a", 0.0808, 0.9091, 0.4536], ["H", "2a", 0.101, 0.6826, 0.6297], ["H", "2a", 0.1133, 0.2439, 0.9208], ["H", "2a", 0.1193, 0.7151, 0.7546], ["H", "2a", 0.1218, 0.573, 0.9868], ["H", "2a", 0.1349, 0.3922, 0.3677], ["H", "2a", 0.1712, 0.7622, 0.3803], ["H", "2a", 0.1937, 0.2293, 0.4562], ["H", "2a", 0.1991, 0.5223, 0.7067], ["H", "2a", 0.2687, 0.3617, 0.8868], ["H", "2a", 0.3017, 0.5336, 0.049], ["H", "2a", 0.3055, 0.0331, 0.33], ["H", "2a", 0.3086, 0.9762, 0.6457], ["H", "2a", 0.3499, 0.0409, 0.9399], ["H", "2a", 0.3567, 0.5861, 0.2831], ["H", "2a", 0.3614, 0.1279, 0.7408], ["H", "2a", 0.3853, 0.4974, 0.4626], ["H", "2a", 0.3911, 0.1866, 0.6234], ["H", "2a", 0.4452, 0.1994, 0.0187], ["H", "2a", 0.4617, 0.3781, 0.1576], ["H", "2a", 0.4723, 0.2909, 0.4381], ["H", "2a", 0.4838, 0.7144, 0.7536], ["O", "2a", 0.4142, 0.8773, 0.1458], ["S", "2a", 0.1012, 0.3816, 0.137], ["S", "2a", 0.2691, 0.0069, 0.1068]]}}, "values": {"formation_energy_eV_per_atom": -0.172, "energy_above_hull_meV_per_atom": 85, "cohesive_energy_eV_per_atom": 4.3, "band_gap_eV": 4.69, "gap_is_direct": false, "least_direct_gap_eV": 4.76, "density_g_per_cm3": 1.32, "volume_Å3_per_atom": 8.19, "magnetic_order": "none", "covalent_groups_of_non_metals_per_formula_unit": {"C13H24OS2": 1}, "dimensions_of_bonding": 0, "is_polar": true, "nearest_neighbours_Å": {"C–H": 1.09, "O–S": 1.5, "C–C": 1.52, "C–S": 1.81}, "neighbours": {"C1, C5 and C13": "1 H at 1.10 Å and 3 C at 1.52 to 1.55 Å", "C2, C3 and C11": "3 H at 1.09 Å and 1 C at 1.52 to 1.53 Å", "C4 and C9": "2 H at 1.09 Å (107° apart), 1 C at 1.52 Å and 1 S at 1.81 to 1.82 Å (C–C–S 113 to 117°)", "C6, C7, C10 and C12": "2 H at 1.09 to 1.10 Å (106 to 108° apart) and 2 C at 1.52 to 1.53 Å (C–C–C 111 to 114°)", "C8": "2 C at 1.53 and 1.55 Å (109° apart) and 2 S at 1.83 and 1.87 Å", "H1, H2, H3, H4, H5, H6, H7, H8, H9, H10, H11, H12, H13, H14, H15, H16, H17, H18, H19, H20, H21, H22, H23 and H24": "1 C at 1.09 to 1.10 Å", "O": "1 S at 1.50 Å", "S1": "2 C at 1.81 and 1.83 Å (101° apart)", "S2": "1 O at 1.50 Å and 2 C at 1.82 and 1.87 Å"}, "lowest_mixture_of_other_formulas": [{"formula": "CH4", "space_group": "I-43m", "share_of_atoms": 0.688, "formation_energy_eV_per_atom": -0.258, "structure_is_from": "the Materials Project"}, {"formula": "C", "share_of_atoms": 0.188}, {"formula": "H2O", "space_group": "R-3", "share_of_atoms": 0.075, "formation_energy_eV_per_atom": -1.067, "structure_is_from": "the Materials Project"}, {"formula": "S", "share_of_atoms": 0.05}], "energy_above_that_mixture_meV_per_atom": 85}, "measured": ["Measured at 150 K: a = 8.157 Å, b = 6.686 Å, c = 12.790 Å and β = 97.28° (Fuchs et al., RSC Advances, 2013; COD 7239228). The relaxed volume is 5.3% smaller. In the measured cell, the relaxed fractional coordinates put every atom but H within 0.13 Å of its measured place, and every H within 0.28 Å. A measured place of H is often rough, above all where it was found with X-rays, which hardly see H and put it too near the atom that it is bonded to."], "notes_on_the_results": {"notes": ["DFT reaches this structure both by itself and after a learned potential has taken the relaxation's first steps. No distortion of lower symmetry was looked for, except any that an order of spins or orbitals brings, so the crystal may be unstable against one.", "Its volume ends 5% smaller than in the measured structure from which it began. The calculation leaves out thermal and zero-point expansion.", "The strongest bonds, judged by their lengths, form separate C₁₃H₂₄OS₂ groups, and the shortest contact between those is H–H at 2.18 Å. Between atoms other than H it is C–O at 3.22 Å.", "No moments survive from a start with parallel spins.", "The band gap is indirect, from the zone-boundary point k = (0.5, 0, 0) to a point near k = (0, 0.47, 0). The least direct gap lies at a point near k = (0, 0.43, 0). Here k is in the reciprocal axes of the conventional cell."]}, "run_times": {"relaxation_and_ground_state": ["The learned potential PET-MAD, first guess at the structure, which DFT may not use (80 atoms): 44 s on 4 vCPUs (AMD EPYC).", "r²SCAN+rVV10 single point, 2 runs (80 atoms, 18 k-points, spin-polarised): 35 to 36 s each on 16 vCPUs (Intel Xeon).", "r²SCAN+rVV10 relaxation, 4 runs (80 atoms): from 44 s (12 k-points, 9 steps) to 56 s (18 k-points, 11 steps) on 16 vCPUs (Intel Xeon), summing to 3.3 min.", "r²SCAN+rVV10 single point with band energies, 3 runs (80 atoms, 18 k-points): from 57 s (bands at 32 k-points) to 69 s (bands at 10 k-points) on 16 vCPUs (Intel Xeon), summing to 3.1 min.", "Together these used 2.1 vCPU-hours."]}}